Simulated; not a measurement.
{"formula": "CaTiN2", "space_group": "P4/nmm", "property": "Bader charges", "method": {"name": "r²SCAN, with Bader's analysis of the density", "program": "our DFT code", "known_error": "In our tests on over 100 crystals, our DFT code's and VASP's mean charges of an element differed by 0.01 e in the median, and by about 0.3 e at most, in perchlorates, where our DFT code's match a calculation with all the electrons."}, "notes": ["Sites are numbered by element in the order of the structure's list, and are given only where an element's atoms differ by 0.05 e or more.", "A Bader charge is not an oxidation state: in a salt it's usually smaller, and in an alloy it also counts how the atoms share the space.", "Our own script averages the atoms' charges, and gives any maximum of the density on a bond between two like atoms of a non-metal or metalloid to those atoms.", "The remaining notes are on the crystal's structure and ground state.", "A measured crystal that otherwise matches it is reported with a distortion to a lower symmetry, which the calculated one lacks.", "The gap in r²SCAN is typically 20 to 30% too narrow, by our tests."], "values": {"mean_charges_e": {"Ca": 1.5, "Ti": 1.98, "N": -1.74}, "charges_of_unlike_sites_e": {"N1": -1.69, "N2": -1.78}, "mean_basin_volumes_Å3": {"Ca": 13.1, "Ti": 7.8, "N": 16.5}}, "structure": {"origin_choice": 2, "cell": {"a": 3.779, "c": 7.528}, "sites": [["Ca", "2c", 0.25, 0.25, 0.3501], ["Ti", "2c", 0.25, 0.25, 0.9076], ["N", "2a", 0.75, 0.25, 0], ["N", "2c", 0.25, 0.25, 0.6638]], "relaxed_in": "r²SCAN", "starting_structure": "a calculated one from the Alexandria database"}, "ground_state": {"method": "r²SCAN", "program": "our DFT code", "energy_above_hull_meV_per_atom": 0, "magnetic_order": "none"}, "run_times": {"this_property": ["Our DFT code, r²SCAN single point with Bader charges (8 atoms, 384 k-points): 11 s on 4 vCPUs (AMD EPYC)."]}}